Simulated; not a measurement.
{"fragment": "CpH", "formula": "C5H6", "abbreviations": {"CpH": "cyclopentadiene, C5H6"}, "face": "IrAl(110)", "about": "Part of a network of reactions for the thermal atomic layer deposition of IrAl on itself. The slab was cut from the crystal at rev-vdW-DF2's lattice (a = 3.006 Å), and is 6.5 Å thick, with its lowest 50% of atoms held and Al and Ir outermost. In rev-vdW-DF2 it had the lowest surface energy, by only 1 to 3%, of 8 endings of 5 low-index faces that aren't polar, each in its smallest cell, at chemical potentials midway between those of the film's equilibria with its two neighbouring solids. In rev-vdW-DF2's tests of this slab with Cl, CO and an adatom, a finer k-mesh than the energies' moved an energy of adsorption by up to 0.04 eV (2.2%), a wider cell (where the site was the same) by 0.02 eV (1.0%), and more held layers by 0.08 eV (4.1%), where the percentages are of those energies' mean size.", "method": "Plane-wave PAW DFT. rev-vdW-DF2 made the structures and vibrations, from starts that learned potentials proposed, and r²SCAN+rVV10, optB88-vdW and RPBE are single points on those structures. optB88-vdW is close kin to rev-vdW-DF2, so their agreement shows little, and RPBE has no dispersion, so it binds large fragments too weakly. A star marks what is adsorbed. Each fragment is alone in its cell on a clean face, where a film that grows is crowded and rough. Energies are electronic, with no zero-point energy unless they say so. The slab is Al32Ir32, with its lowest 32 atoms held, in a cell of 1.02 nm² by 22.5 Å, with a dipole correction. Its k-mesh is 2×2 shifted for structures and 3×3 for energies, which are extrapolated from a Gaussian smearing of 0.2 eV. Each energy had a search for lower electronic states. rev-vdW-DF2's also tested for a magnet, and the other methods have spin only where it found one. Free molecules and solids were relaxed in rev-vdW-DF2 too, in cells and meshes of their own, and each method has one cutoff for them and the slab. Atoms count as bonded within 1.22 times the sum of their covalent radii plus 0.1 Å, and hollows of different stacking aren't told apart. Wavenumbers are with the slab held still, so by the reduced mass the stretch of a bond to one of its atoms is too low, by up to about half where that atom is much the lighter.", "search": "The learned potential PET-MAD relaxed 112 starts, which were made by docking it at random sites. It then tried 96 changes to the lowest. Another learned potential relaxed 144 more starts. DFT relaxed 2 of the proposed structures.", "known_errors": ["Against 9 binding energies of H, O and small molecules on Ru, Rh and Ir, derived from measurements, the mean absolute error was 0.33 eV (29% of the mean size) in rev-vdW-DF2, 0.49 (43%) in r²SCAN+rVV10, 0.33 (29%) in optB88-vdW and 0.29 (25%) in RPBE. In rev-vdW-DF2, all of them were too strong. RPBE's error is mostly that of NH₃ and two alkanes, which it binds too weakly or not at all. In rev-vdW-DF2, 7 differences between them of over 0.2 eV (0.61 on average) were 25% off, and 100% had the right sign. So rev-vdW-DF2 missed our pass mark (0.2 eV and 25%, with differences under 50% off and 85% right in sign). Trends between faces are barely tested. No measured case had a halogen, a precursor or a large ligand, or was on Mo or a compound.", "A random 75 early fragments were searched again, about three times as hard and from another seed. In rev-vdW-DF2 that found a state over 0.1 eV lower (3% of a mean formation energy) in 6 of them, by at most 0.8 eV. The larger ones among them had had about 50 to 65 starts on PET-MAD, where later ones have 112."], "first_starts_that_became_something_else_on_PET-MAD": {"cyclo[CCHCH2CHCH]* + H*": 1}, "adsorption_energy_eV": {"reaction": "CpH(g) → CpH*", "rev-vdW-DF2": -2.08, "r²SCAN+rVV10": -2.45, "optB88-vdW": -1.87, "RPBE": -0.84, "range": "1.61 eV, 89% of their mean size (0.58 eV without RPBE)", "signs": "agree"}, "formation_energy_eV": {"reaction": "5 CH4(g) → CpH* + 7 H2(g)", "rev-vdW-DF2": 3.92, "r²SCAN+rVV10": 4.31, "optB88-vdW": 4.11, "RPBE": 5.66, "range": "1.74 eV, 39% of their mean size (0.39 eV without RPBE)", "signs": "agree"}, "desorption": {"about": "Whole, by detailed balance with an ideal gas, assuming that every collision sticks with no barrier, on 15 sites a nm². It may react sooner. The adsorbate's atoms vibrate harmonically on a rigid slab, with imaginary modes and those under 50 cm⁻¹ raised to that, which understates the entropy of what is loosely bound.", "°C": [200, 300, 400], "rev-vdW-DF2_zero_point_change_on_adsorbing_eV": 0.06, "free_energy_of_adsorption_at_10_Pa_eV": {"rev-vdW-DF2": [-0.65, -0.36, -0.07], "r²SCAN+rVV10": [-1.02, -0.73, -0.44], "optB88-vdW": [-0.43, -0.14, 0.15], "RPBE": [0.6, 0.89, 1.18]}, "log10_rate_constant_per_s": {"rev-vdW-DF2": [-2.9, 0.8, 3.4], "r²SCAN+rVV10": [-6.8, -2.4, 0.6], "optB88-vdW": [-0.6, 2.7, 5.0], "RPBE": [10.4, 11.8, 12.7], "range": [17.2, 14.2, 12.1], "range_without_RPBE": [6.2, 5.1, 4.4]}}, "in_rev-vdW-DF2": {"bonded": "C to 1 Ir (×4)", "bonds_to_the_slab_Å": {"C1–Ir(s)": [2.22], "C3–Ir(s)": [2.22], "C5–Ir(s)": [2.21], "C10–Ir(s)": [2.21]}, "own_bonds_Å": {"C1–C3": 1.51, "C3–C5": 1.45, "C5–C7": 1.52, "C1–C10": 1.45, "C7–C10": 1.52}, "bader_charge_e": -0.41, "bader_charges_e": {"C1": -0.19, "C3": -0.18, "C5": -0.11, "C7": 0.0, "C10": -0.11}, "work_function_eV": {"clean": 5.22, "with_it": 4.29}, "d_band_centre_of_the_bonded_atoms_when_clean_eV": -1.69, "largest_move_of_a_slab_atom_Å": 0.19, "wavenumbers_cm-1": "109 137 164 279 365 385 473 587 724 728 858 859 865 897 911 943 974 989 1041 1051 1102 1207 1237 1250 1305 1341 1448 2863 2887 3046 3053 3067 3069", "poses_and_their_eV_above_it_on_the_structures_mesh": [["C to 1 Ir (×4)", 0.0], ["C to 1 Ir (×2)", 0.8]], "structure_Å": "C1 0.00 0.00 1.89; H2 0.39 -0.93 2.31; C3 0.87 1.24 1.89; H4 1.87 1.20 2.31; C5 0.00 2.39 2.06; H6 0.39 3.29 2.54; C7 -1.37 1.88 2.49; H8 -2.24 2.48 2.16; H9 -1.41 1.90 3.60; C10 -1.38 0.41 2.06; H11 -2.09 -0.26 2.54; Ir(s) -1.06 -0.10 -0.06; Ir(s) 0.61 2.27 -0.06"}, "run_times": ["a search for a fragment's poses with the learned potential PET-MAD (75 atoms): 319 s on 16 vCPUs (AMD EPYC).", "relaxations with a learned potential, and not DFT (75 atoms): 17 s on one shared H100.", "rev-vdW-DF2 relaxation of a slab, 3 runs (64 to 75 atoms): 18 to 414 s each on 16 vCPUs (AMD EPYC, Intel Xeon).", "rev-vdW-DF2 single point on a slab, with a search for lower electronic states, 3 runs (64 to 75 atoms): 18 to 173 s each on 16 vCPUs (AMD EPYC).", "r²SCAN+rVV10 single point on a slab, with a search for lower electronic states, 2 runs (64 to 75 atoms): 67 to 206 s each on 16 vCPUs (AMD EPYC).", "optB88-vdW single point on a slab, with a search for lower electronic states, 2 runs (64 to 75 atoms): 24 to 43 s each on 16 vCPUs (AMD EPYC, Intel Xeon).", "RPBE single point on a slab, with a search for lower electronic states, 2 runs (64 to 75 atoms): 18 to 37 s each on 16 vCPUs (AMD EPYC).", "rev-vdW-DF2 force constants of an adsorbate by finite differences in the DFT code, 2 runs (75 atoms): 310 to 1,372 s each on 16 vCPUs (AMD EPYC, Intel Xeon)."]}